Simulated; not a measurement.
{"formula": "La2Ni3P", "space_group": "Fmmm", "property": "orbital make-up of the electronic states", "method": {"name": "r²SCAN, with Löwdin's projections of the states", "program": "our DFT code", "known_error": "In our tests on 61 crystals, our DFT code and VASP agreed within 0.05 eV on a centre and 1 point on a share nine times in ten, but another choice of orbitals often changes a share by 10 to 60% of itself, and typically moves a centre by 0.1 eV, or by 0.3 for an early metal's d and 0.7 for a metal's p."}, "notes": ["Our DFT code projects the states on free atoms' orbitals, made orthogonal by Löwdin's method, and our own script averages over energy, so counts and shares are approximate.", "A shell's centre is the mean energy of the middle 80% of its filled states, over all its element's atoms, and its marks are the means around their 10% and 90% points. Its count includes its share of the bonds, so a formally empty shell has one too.", "Energies are from the Fermi level, and states are counted down to −12 eV, or −17 for La 5d and P 3p. A shell may have gaps between its marks, so its centre is a mean and needn't be a level. Weight in a distant band can pull a mark far out, and the centre too.", "Densities of states are of both spins, and are converged to about 5%, except beside narrow peaks and in dips. Those at the Fermi level are averaged over about 0.1 eV, so beside a steep edge they take in its tail.", "The rest of the states lies in shells that aren't named, such as most elements' outer s, or in no orbital, as between the atoms. Most metals' empty p shells aren't projected on, so their neighbours' counts and shares take in part of that weight.", "The d shell of La is wide enough to take in part of the neighbours' states, so its weight in the filled states and at the Fermi level can be too high.", "The f shell of La is empty in the free atom, so its count is mixed in from other states, and its weight in the filled states and at the Fermi level depends much on the projection."], "structure": {"cell": {"a": 8.164, "b": 8.067, "c": 13.979}, "sites": [["La", "8f", 0.25, 0.25, 0.25], ["La", "8g", 0.2421, 0, 0], ["Ni", "8i", 0, 0, 0.1719], ["Ni", "16m", 0, 0.2425, 0.4145], ["P", "8i", 0, 0, 0.3335]], "relaxed_in": "r²SCAN", "starting_structure": "a calculated one from the Alexandria database"}, "values": {"filled_shells": {"La 5d": {"electrons_per_atom": 2.2, "centre_eV": -2.49, "lower_mark_eV": -6.3, "upper_mark_eV": -0.5}, "La 4f": {"electrons_per_atom": 0.2, "centre_eV": -1.71, "lower_mark_eV": -3.9, "upper_mark_eV": -0.4}, "Ni 3d": {"electrons_per_atom": 8.9, "centre_eV": -1.83, "lower_mark_eV": -2.9, "upper_mark_eV": -0.8}, "P 3p": {"electrons_per_atom": 3.8, "centre_eV": -3.7, "lower_mark_eV": -5.2, "upper_mark_eV": -0.8}}, "states_at_the_fermi_level_per_eV_per_atom": 0.59, "mean_states_per_eV_per_atom_in_ranges_from_the_fermi_level": {"−1.5 to 0 eV": 1.33, "−0.3 to 0 eV": 0.57, "0 to 0.3 eV": 0.62, "0 to 1.5 eV": 0.81}, "shares_at_the_fermi_level_percent": {"Ni 3d": 45, "La 5d": 31, "P 3p": 8, "La 4f": 3, "the rest": 14}, "states_at_the_fermi_level_per_eV_per_atom_of_its_element": {"La 5d": 0.54, "La 4f": 0.052, "Ni 3d": 0.53, "P 3p": 0.28}}, "ground_state": {"method": "r²SCAN", "program": "our DFT code", "energy_above_hull_meV_per_atom": 76, "magnetic_order": "none"}, "notes_on_the_results": {"notes": ["Within 1.5 eV of the Fermi level the density of states, per eV and atom and averaged over about 0.1 eV, is highest (2.27) at −1.35 eV. It stays above half of that from −2.73 to −0.73 eV, which reaches beyond those 1.5 eV. Within 1.5 eV of the Fermi level it is lowest (0.54) at +0.30 eV."]}, "run_times": {"this_property": ["Our DFT code, r²SCAN single point with density of states (12 atoms, 7×7×7 k-mesh, 13×13×13 k-mesh for the density of states): 81 s on 16 vCPUs (Intel Xeon)."]}}